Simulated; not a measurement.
{"subject": "A step of wet etching: the Si–N bond of Si(OH)₂–NH in the ring Si(OH)₂NH(SiH₂NH)₂, attacked in water by H₃PO₄, with 3 further water molecules", "context": "The cluster is a free molecule that stands for one site of silicon nitride, with no lattice to hold it. The etchant is met in hot phosphoric acid. Clusters and etchants are crossed systematically, so this needn't be a workable etch, and one step's rate isn't a film's etch rate.", "cluster_smiles": "O[Si:1]1(O)N[SiH2]N[SiH2][NH:2]1", "etchant_smiles": "[OH:3]P(O)(O)=O", "numbered_atoms": "1 is the centre, 2 leaves it, and 3 or an atom like it attacks. Protons on N, O, S and halogens are free to move, so the names are of the starting forms.", "total_charge": 0, "method": {"search": "A learned potential (OrbMol-v2), with a correction for the solvent that we fitted to DFT, searched at random for the complexes, intermediates and saddles, with protons passing directly or by way of the other molecules. It kept only paths on which the named etchant breaks the named bond, though a water may bind the centre too, and which leave the cluster's other bonds whole. So an attack by another of the molecules, on another bond or on a capping group may be faster. Most of that search ran on a quicker network that we taught to copy the potential, which then refined the lowest. All structures are closed shells, so no path by way of radicals, or of the solid's own electrons and holes, was searched.", "structures_and_vibrations": "B3LYP-D4 in PySCF, in a C-PCM continuum of water with SMD's radii (but at least 2 Å for metals), then converged the lowest candidates, followed each saddle downhill to both its ends by relaxations in short steps, and gave the vibrations, by differences of its forces. Its basis is def2-SVP on H to F, and def2-TZVP on heavier atoms without the main groups' f functions, with diffuse functions on N, chalcogens and halogens. Every structure, vibration and energy here is from DFT or beyond. ", "energies": "Final energies are single points by PySCF, in the def2-TZVPD basis with density fitting, in SMD's continuum of water at 25 °C, with SMD18's radii for Br and I and at least 2 Å for each metal. Elements past Kr have def2's scalar-relativistic core potentials, and there is no other relativity, no spin–orbit coupling and no counterpoise correction. The second continuum is C-PCM, with 1.2 times the van der Waals radii (1.32 Å for H, and at least 2.4 Å for metals) and no surface tensions. The values in a vacuum are on the same structures. There most ions with two or more negative charges don't bind their last electrons, which only the basis holds in. CCSD(T) is a composite estimate of its basis limit in a vacuum, with ωB97M-V's solvation energy added: Hartree–Fock in quadruple zeta, MP2's correlation extrapolated from triple and quadruple zeta (both by PySCF), and Psi4's DLPNO-CCSD(T) less its local MP2 in triple zeta, with its normal cut-offs, but for a tight one on pairs and looser ones on triples. The bases are jun-cc-pV(n+d)Z for H, B to F and Al to Cl, cc-pwCVnZ for the d block, and aug-cc-pwCVnZ less its highest diffuse shell for the heavier p block, with core potentials from Cu on. The d block's outer cores and the heavier p block's d shells are correlated, and other cores are frozen. On 14 small reactions of ours, the local approximation was 0.014 eV (0.6% of their mean size) from canonical CCSD(T) on average, and at most 0.04 eV (3%), and bound every complex a little too weakly.", "charges_and_bond_orders": "Charges, Wiberg's bond orders (both in intrinsic atomic orbitals) and frontier levels are ωB97M-V's in SMD. Atoms are numbered by their lines in that point's own structure, and angles are in degrees.", "free_energies": "A free energy adds to each method's energy the zero-point and thermal terms of a rigid rotor and harmonic oscillator, with Grimme's free-rotor entropy for soft modes, at 1 mol/L. Each state is the lowest arrangement that was found for it, with no symmetry number or entropy of conformers, so values are for one bond. Changes of conformer and of hydrogen bonds, the moves of protons away from an intermediate's centre or within the reactants' and products' complexes, and a metal's uptake of water are all taken to be fast.", "barriers_and_rates": "The barrier is the largest rise in free energy along the path, from the separate reactants, their complex, or any intermediate that is reached before that rise's top. B3LYP-D4, with estimated thermal terms, judges which minima off the path are so reached. But where such a minimum seemed deep enough to raise the barrier, and its way in lay within about 30 kJ/mol of that top, ωB97M-V at 25 °C settles it for all methods. Every method's barrier is along the path that is lowest by ωB97M-V, which needn't be its own lowest. Rates are Eyring's, with no tunnelling or recrossing. The continuum is that of pure water at 25 °C at every temperature, which is a rough stand-in for a hot or concentrated bath, and its own entropy is counted in the energy. Bringing molecules together costs a gas's entropy here, so a barrier from the separate reactants probably grows too fast with temperature, by roughly 15 kJ/mol in 100 K, and these rates give no reliable activation energy."}, "known_errors": "These calculations missed their check against measurements, in every method. On 31 measured rates of molecules in water, ωB97M-V's barriers are 13 kJ/mol (17%) off on average, which is over a hundredfold in rate. It orders 49 of 53 clearly different pairs of molecules' rates rightly, but its differences are about as far off as the measured ones are large. Against 19 etch rates of Si, Ge and their compounds, each taken as one site's barrier, it's 27 kJ/mol (30%) off, and orders only 16 of 21 clear pairs rightly, so it doesn't predict selectivities. Its 22 activation energies are 30 kJ/mol (51%) too low on average. No molecule tested an oxidation, fluoride's attack on Si, or any bond of Si or Ge but Si–O, and nothing tested HfO₂, ZrO₂, a low-k film or any III–V compound but AlN. For Si–N bonds, ωB97M-V's barriers are 38 kJ/mol (40%) too low on average against six etch rates of silicon nitride, and they wrongly make it faster than silica in dilute HF. In our own tests, three new searches in place of the one, with an earlier and less thorough way of following them up, moved 102 barriers by 4 kJ/mol (6%) on average, 13 of them by over 10, and by at most 26. Converging and vibrating the structures again in a triple-zeta basis on every atom moved 21 smaller cases' barriers by 1.2 kJ/mol (1.4%) on average, and by at most 4. The forces leave out the grid's response. Adding it, on a finer grid, moved 34 structures' free energies by 0.3 kJ/mol on average (0.4% of a typical barrier), and by at most 3.", "separate_reactants": {"about": "The zero of every level is the cluster alone at 1 mol/L, and the etchant together with its waters at 1 mol/L, each in the continuum.", "cluster": {"centre": "Si2", "centre's_charge": 1.85, "centre's_neighbours": [{"atoms": "Si2–N8", "group": "NH(Si), which leaves", "length_ang": 1.714, "bond_order": 0.77, "charge": -1.21, "hydrogen_bonds_accepted": 0}, {"atoms": "Si2–O1", "group": "OH", "length_ang": 1.651, "bond_order": 0.73, "charge": -0.91, "hydrogen_bonds_accepted": 0, "angle_from_the_leaving_atom": 110}, {"atoms": "Si2–O3", "group": "OH", "length_ang": 1.653, "bond_order": 0.73, "charge": -0.91, "hydrogen_bonds_accepted": 0, "angle_from_the_leaving_atom": 116}, {"atoms": "Si2–N4", "group": "NH(Si)", "length_ang": 1.709, "bond_order": 0.78, "charge": -1.21, "hydrogen_bonds_accepted": 0, "angle_from_the_leaving_atom": 106}], "highest_filled_eV": -9.532, "lowest_empty_eV": 0.694}, "etchant_with_its_waters": {"molecules": "H₃PO₄ + 3 H₂O", "highest_filled_eV": -11.023, "imaginary_modes_counted_as_real_per_cm": ["14i"]}}, "mechanism": "associative: the centre takes a new group, and the bond breaks afterwards", "lowest_path_found": [{"point": "the reactants' complex", "molecules": "Si₃H₁₀N₃O₂⁺ + H₂PO₄⁻ + 3 H₂O", "free_energy_at_25_C_kJ_per_mol": {"ωB97M-V": 13.2, "PBE0-D3(BJ)": 4.1, "r²SCAN-D4": 3.4, "LC-ωPBE-D3(BJ)": 12.1, "ωB97M-V in C-PCM": 9.1}, "energy_without_thermal_terms_by_ωB97M-V_kJ_per_mol": -67.9, "centre": "Si2", "centre's_charge": 1.86, "centre's_neighbours": [{"atoms": "Si2–N8", "group": "NH₂(Si), which leaves", "length_ang": 1.842, "bond_order": 0.55, "charge": -0.99, "hydrogen_bonds_accepted": 0}, {"atoms": "Si2–O1", "group": "OH", "length_ang": 1.619, "bond_order": 0.82, "charge": -0.92, "hydrogen_bonds_accepted": 0, "angle_from_the_leaving_atom": 107}, {"atoms": "Si2–O3", "group": "OH", "length_ang": 1.622, "bond_order": 0.8, "charge": -0.93, "hydrogen_bonds_accepted": 0, "angle_from_the_leaving_atom": 105}, {"atoms": "Si2–N4", "group": "NH(Si)", "length_ang": 1.698, "bond_order": 0.82, "charge": -1.2, "hydrogen_bonds_accepted": 0, "angle_from_the_leaving_atom": 107}]}, {"point": "saddle 1", "what": "Between the two ends of its descents, Si2–O9 forms.", "unstable_mode_per_cm": "55i", "that_mode_mostly_changes": ["Si2–O9"], "free_energy_at_25_C_kJ_per_mol": {"ωB97M-V": 30.3, "PBE0-D3(BJ)": 27.3, "r²SCAN-D4": 25.2, "LC-ωPBE-D3(BJ)": 28.1, "ωB97M-V in C-PCM": 31.9}, "energy_without_thermal_terms_by_ωB97M-V_kJ_per_mol": -47.6, "centre": "Si2", "centre's_charge": 1.84, "centre's_neighbours": [{"atoms": "Si2–N8", "group": "NH(Si), which leaves", "length_ang": 1.71, "bond_order": 0.77, "charge": -1.2, "hydrogen_bonds_accepted": 0}, {"atoms": "Si2–O1", "group": "OH", "length_ang": 1.619, "bond_order": 0.83, "charge": -0.91, "hydrogen_bonds_accepted": 0, "angle_from_the_leaving_atom": 116}, {"atoms": "Si2–O3", "group": "OH", "length_ang": 1.639, "bond_order": 0.76, "charge": -0.9, "hydrogen_bonds_accepted": 0, "angle_from_the_leaving_atom": 118}, {"atoms": "Si2–N4", "group": "NH₂(Si)", "length_ang": 1.876, "bond_order": 0.53, "charge": -0.95, "hydrogen_bonds_accepted": 0, "angle_from_the_leaving_atom": 102}, {"atoms": "Si2–O9", "group": "O(P)", "length_ang": 2.517, "bond_order": 0.14, "charge": -1.03, "hydrogen_bonds_accepted": 1, "angle_from_the_leaving_atom": 84}]}, {"point": "intermediate 1", "what": "an adduct", "molecules": "Si₃H₁₂PN₃O₆ + 3 H₂O", "free_energy_at_25_C_kJ_per_mol": {"ωB97M-V": 6.2, "PBE0-D3(BJ)": 5.0, "r²SCAN-D4": 2.1, "LC-ωPBE-D3(BJ)": 3.1, "ωB97M-V in C-PCM": 11.1}, "energy_without_thermal_terms_by_ωB97M-V_kJ_per_mol": -77.4, "note": "It's the same molecule as intermediate 2, but for its conformer and any protons away from the centre, with a like group named as the one that leaves. So no saddle need be crossed between them.", "centre": "Si2", "centre's_charge": 1.8, "centre's_neighbours": [{"atoms": "Si2–N8", "group": "NH(Si), which leaves", "length_ang": 1.735, "bond_order": 0.74, "charge": -1.19, "hydrogen_bonds_accepted": 0}, {"atoms": "Si2–O1", "group": "OH", "length_ang": 1.661, "bond_order": 0.74, "charge": -0.93, "hydrogen_bonds_accepted": 0, "angle_from_the_leaving_atom": 120}, {"atoms": "Si2–O3", "group": "OH", "length_ang": 1.67, "bond_order": 0.71, "charge": -0.92, "hydrogen_bonds_accepted": 0, "angle_from_the_leaving_atom": 120}, {"atoms": "Si2–N4", "group": "NH₂(Si)", "length_ang": 2.0, "bond_order": 0.41, "charge": -0.94, "hydrogen_bonds_accepted": 0, "angle_from_the_leaving_atom": 93}, {"atoms": "Si2–O9", "group": "O(P)", "length_ang": 1.842, "bond_order": 0.47, "charge": -0.97, "hydrogen_bonds_accepted": 1, "angle_from_the_leaving_atom": 91}]}, {"point": "intermediate 2", "what": "an adduct", "molecules": "Si₃H₁₂PN₃O₆ + 3 H₂O", "energy_without_thermal_terms_by_ωB97M-V_kJ_per_mol": -67.9, "note": "It's the same molecule as intermediate 1, but for its conformer and any protons away from the centre, with a like group named as the one that leaves. So no saddle need be crossed between them.", "centre": "Si2", "centre's_charge": 1.8, "centre's_neighbours": [{"atoms": "Si2–N8", "group": "NH₂(Si), which leaves", "length_ang": 2.036, "bond_order": 0.4, "charge": -0.95, "hydrogen_bonds_accepted": 0}, {"atoms": "Si2–O1", "group": "OH", "length_ang": 1.699, "bond_order": 0.64, "charge": -0.85, "hydrogen_bonds_accepted": 2, "angle_from_the_leaving_atom": 89}, {"atoms": "Si2–O3", "group": "OH", "length_ang": 1.65, "bond_order": 0.76, "charge": -0.93, "hydrogen_bonds_accepted": 0, "angle_from_the_leaving_atom": 85}, {"atoms": "Si2–N4", "group": "NH(Si)", "length_ang": 1.729, "bond_order": 0.77, "charge": -1.19, "hydrogen_bonds_accepted": 0, "angle_from_the_leaving_atom": 92}, {"atoms": "Si2–O13", "group": "O(P)", "length_ang": 1.79, "bond_order": 0.51, "charge": -0.98, "hydrogen_bonds_accepted": 0, "angle_from_the_leaving_atom": 178}]}, {"point": "saddle 2", "what": "Between the two ends of its descents, H28 moves from O12 to N4.", "unstable_mode_per_cm": "864i", "that_mode_mostly_changes": ["N4–H28", "O12–H28"], "free_energy_at_25_C_kJ_per_mol": {"ωB97M-V": 16.5, "PBE0-D3(BJ)": 10.2, "r²SCAN-D4": 5.4, "LC-ωPBE-D3(BJ)": 8.8, "ωB97M-V in C-PCM": 15.5}, "energy_without_thermal_terms_by_ωB97M-V_kJ_per_mol": -52.8, "centre": "Si2", "centre's_charge": 1.82, "centre's_neighbours": [{"atoms": "Si2–N8", "group": "NH₂(Si), which leaves", "length_ang": 2.05, "bond_order": 0.38, "charge": -0.94, "hydrogen_bonds_accepted": 0}, {"atoms": "Si2–O1", "group": "OH", "length_ang": 1.646, "bond_order": 0.78, "charge": -0.92, "hydrogen_bonds_accepted": 0, "angle_from_the_leaving_atom": 85}, {"atoms": "Si2–O3", "group": "OH", "length_ang": 1.651, "bond_order": 0.74, "charge": -0.92, "hydrogen_bonds_accepted": 0, "angle_from_the_leaving_atom": 85}, {"atoms": "Si2–N4", "group": "NH(Si)", "length_ang": 1.805, "bond_order": 0.6, "charge": -1.1, "hydrogen_bonds_accepted": 1, "angle_from_the_leaving_atom": 90}, {"atoms": "Si2–O13", "group": "O(P)", "length_ang": 1.767, "bond_order": 0.54, "charge": -0.99, "hydrogen_bonds_accepted": 0, "angle_from_the_leaving_atom": 176}], "other_changing_bonds": [{"atoms": "N4–H28", "length_ang": 1.349, "bond_order": 0.36}, {"atoms": "O12–H28", "length_ang": 1.169, "bond_order": 0.46}]}, {"point": "intermediate 3", "what": "an adduct", "molecules": "Si₃H₁₂PN₃O₆ + 3 H₂O", "free_energy_at_25_C_kJ_per_mol": {"ωB97M-V": 12.8, "PBE0-D3(BJ)": 10.3, "r²SCAN-D4": 7.9, "LC-ωPBE-D3(BJ)": 7.0, "ωB97M-V in C-PCM": 13.0}, "energy_without_thermal_terms_by_ωB97M-V_kJ_per_mol": -76.1, "centre": "Si2", "centre's_charge": 1.83, "centre's_neighbours": [{"atoms": "Si2–N8", "group": "NH₂(Si), which leaves", "length_ang": 2.035, "bond_order": 0.39, "charge": -0.95, "hydrogen_bonds_accepted": 0}, {"atoms": "Si2–O1", "group": "OH", "length_ang": 1.636, "bond_order": 0.8, "charge": -0.91, "hydrogen_bonds_accepted": 0, "angle_from_the_leaving_atom": 85}, {"atoms": "Si2–O3", "group": "OH", "length_ang": 1.656, "bond_order": 0.73, "charge": -0.89, "hydrogen_bonds_accepted": 0, "angle_from_the_leaving_atom": 84}, {"atoms": "Si2–N4", "group": "NH₂(Si)", "length_ang": 1.848, "bond_order": 0.54, "charge": -0.98, "hydrogen_bonds_accepted": 0, "angle_from_the_leaving_atom": 86}, {"atoms": "Si2–O9", "group": "O(P)", "length_ang": 1.735, "bond_order": 0.58, "charge": -0.99, "hydrogen_bonds_accepted": 0, "angle_from_the_leaving_atom": 177}]}, {"point": "saddle 3", "what": "Between the two ends of its descents, Si2–N8 breaks.", "unstable_mode_per_cm": "84i", "that_mode_mostly_changes": ["Si2–N8"], "free_energy_at_25_C_kJ_per_mol": {"ωB97M-V": 21.1, "PBE0-D3(BJ)": 20.2, "r²SCAN-D4": 15.3, "LC-ωPBE-D3(BJ)": 21.1, "ωB97M-V in C-PCM": 21.8}, "energy_without_thermal_terms_by_ωB97M-V_kJ_per_mol": -61.6, "centre": "Si2", "centre's_charge": 1.89, "centre's_neighbours": [{"atoms": "Si2–N8", "group": "NH₂(Si), which leaves", "length_ang": 2.668, "bond_order": 0.12, "charge": -1.0, "hydrogen_bonds_accepted": 0}, {"atoms": "Si2–O1", "group": "OH", "length_ang": 1.611, "bond_order": 0.83, "charge": -0.91, "hydrogen_bonds_accepted": 0, "angle_from_the_leaving_atom": 77}, {"atoms": "Si2–O3", "group": "OH", "length_ang": 1.628, "bond_order": 0.78, "charge": -0.88, "hydrogen_bonds_accepted": 0, "angle_from_the_leaving_atom": 75}, {"atoms": "Si2–N4", "group": "NH₂(Si)", "length_ang": 1.813, "bond_order": 0.57, "charge": -0.98, "hydrogen_bonds_accepted": 0, "angle_from_the_leaving_atom": 78}, {"atoms": "Si2–O9", "group": "O(P)", "length_ang": 1.665, "bond_order": 0.68, "charge": -0.99, "hydrogen_bonds_accepted": 0, "angle_from_the_leaving_atom": 176}]}, {"point": "the products' complex", "molecules": "Si₃H₁₂PN₃O₆ + 3 H₂O", "free_energy_at_25_C_kJ_per_mol": {"ωB97M-V": -46.4, "PBE0-D3(BJ)": -52.5, "r²SCAN-D4": -55.2, "LC-ωPBE-D3(BJ)": -47.8, "ωB97M-V in C-PCM": -48.2}, "energy_without_thermal_terms_by_ωB97M-V_kJ_per_mol": -128.7, "centre": "Si2", "centre's_charge": 1.9, "centre's_neighbours": [{"atoms": "Si2–N8", "group": "NH₃(Si), which leaves", "length_ang": 3.874, "bond_order": 0, "charge": -0.8, "hydrogen_bonds_accepted": 0}, {"atoms": "Si2–O1", "group": "OH", "length_ang": 1.651, "bond_order": 0.71, "charge": -0.89, "hydrogen_bonds_accepted": 1}, {"atoms": "Si2–O3", "group": "OH", "length_ang": 1.621, "bond_order": 0.81, "charge": -0.93, "hydrogen_bonds_accepted": 0}, {"atoms": "Si2–N4", "group": "NH(Si)", "length_ang": 1.701, "bond_order": 0.79, "charge": -1.21, "hydrogen_bonds_accepted": 0}, {"atoms": "Si2–O13", "group": "O(P)", "length_ang": 1.647, "bond_order": 0.68, "charge": -0.99, "hydrogen_bonds_accepted": 0}]}], "barrier": {"at_25_C_kJ_per_mol": {"ωB97M-V": 30.3, "PBE0-D3(BJ)": 27.3, "r²SCAN-D4": 25.2, "LC-ωPBE-D3(BJ)": 28.1, "ωB97M-V in C-PCM": 31.9}, "range_over_the_methods_kJ_per_mol": 6.7, "that_range_as_percent_of_ωB97M-V's_barrier": 22, "by_ωB97M-V_it_runs": "from the separate reactants to saddle 1", "its_parts_by_ωB97M-V_kJ_per_mol": {"energy_in_a_vacuum": -71.4, "the_continuum": 23.8, "zero_point_energy": 16.5, "thermal_enthalpy": -4.8, "minus_T_times_entropy": 66.3}, "the_same_rise_by_the_structures'_B3LYP-D4_kJ_per_mol": 29.8}, "rates": [{"celsius": 25, "barrier_by_ωB97M-V_kJ_per_mol": 30.3, "log10_of_the_rate_per_second_with_1_mol_per_L_of_etchant": {"PBE0-D3(BJ)": 8.0, "r²SCAN-D4": 8.4, "LC-ωPBE-D3(BJ)": 7.9, "ωB97M-V in C-PCM": 7.2}}, {"celsius": 80, "barrier_by_ωB97M-V_kJ_per_mol": 42.5, "log10_of_the_rate_per_second_with_1_mol_per_L_of_etchant": {"ωB97M-V": 6.6, "PBE0-D3(BJ)": 7.0, "r²SCAN-D4": 7.3, "LC-ωPBE-D3(BJ)": 6.9, "ωB97M-V in C-PCM": 6.3}}, {"celsius": 160, "barrier_by_ωB97M-V_kJ_per_mol": 60.4, "log10_of_the_rate_per_second_with_1_mol_per_L_of_etchant": {"ωB97M-V": 5.7, "PBE0-D3(BJ)": 6.0, "r²SCAN-D4": 6.3, "LC-ωPBE-D3(BJ)": 5.9, "ωB97M-V in C-PCM": 5.5}}], "net_reaction": {"about": "That bond's reaction with the neutral reagent, between separate molecules in the continuum with no explicit water, each at 1 mol/L but for water, which is pure. The form of N[SiH2]N[SiH2]N[Si](O)(O)OP(=O)(O)O that is used has NH₃(Si) and O(P) in place of the named form's NH₂(Si) and OH(P), since none was found that is clearly lower by ωB97M-V. Against eight measured equilibria, ωB97M-V's net reactions are 28 kJ/mol (109%) too favourable for the four in which HF replaces a borate's OH, and 6 (47%) off on average for the rest.", "smiles": "O=P(O)(O)O + O[Si]1(O)N[SiH2]N[SiH2]N1 >> N[SiH2]N[SiH2]N[Si](O)(O)OP(=O)(O)O", "free_energy_at_25_C_kJ_per_mol": {"ωB97M-V": -59.0, "PBE0-D3(BJ)": -63.9, "r²SCAN-D4": -65.1, "LC-ωPBE-D3(BJ)": -63.8, "CCSD(T)": -55.0, "ωB97M-V in C-PCM": -54.7}, "energy_without_thermal_terms_by_ωB97M-V_kJ_per_mol": -124.4}, "other_saddles_or_held_points": {"about": "These are the structures' own B3LYP-D4 energies, with no thermal terms, above the reactants' complex. None is on the paths above.", "list": [{"between": ["the products' complex", "intermediate 2"], "is_a_saddle": true, "energy_kJ_per_mol": 26.8, "changing_bonds_ang": ["Si–N 2.54"]}, {"between": ["intermediate 2", "an adduct"], "is_a_saddle": true, "energy_kJ_per_mol": 33.8, "changing_bonds_ang": ["O–H 1.20", "O–H 1.22"]}, {"between": ["intermediate 1", "an adduct"], "is_a_saddle": true, "energy_kJ_per_mol": 37.3, "changing_bonds_ang": ["O–H 1.22", "O–H 1.20"]}, {"between": ["the reactants' complex", "intermediate 2"], "is_a_saddle": true, "energy_kJ_per_mol": 40.2, "changing_bonds_ang": ["Si–O 2.37"]}, {"between": ["the products' complex", "an adduct"], "is_a_saddle": true, "energy_kJ_per_mol": 40.5, "changing_bonds_ang": ["Si–N 2.52"]}]}, "starts_in_the_search": 9686, "series": ["Si(OH)₂ in a ring of NH and SiH₂, in which what changes is the ring's size", "Si(OH)₂–NH in the ring Si(OH)₂NH(SiH₂NH)₂ with each etchant"], "structures_ang": {"the separate cluster": ["O 2.888 0.166 -0.061", "Si 1.326 0.661 0.145", "O 1.618 2.244 0.519", "N 0.466 -0.119 1.399", "Si -0.906 -1.169 1.276", "N -1.825 -0.669 -0.099", "Si -1.240 0.029 -1.561", "N 0.431 0.388 -1.290", "H 3.028 -0.765 -0.286", "H 0.852 2.788 0.754", "H 0.819 0.038 2.346", "H -0.475 -2.589 1.155", "H -1.737 -1.056 2.500", "H -2.838 -0.775 -0.021", "H -1.320 -0.876 -2.740", "H -2.066 1.223 -1.889", "H 0.979 0.482 -2.148"], "the reactants' complex": ["O -0.411 -2.013 1.284", "Si 0.691 -1.552 0.190", "O 1.921 -0.689 0.801", "N 1.203 -2.890 -0.722", "Si 2.040 -2.916 -2.242", "N 1.359 -1.567 -3.091", "Si -0.175 -0.900 -2.742", "N -0.152 -0.407 -0.980", "O 0.937 1.404 2.087", "P -0.374 1.339 2.836", "O -0.113 1.341 4.416", "O -1.186 2.687 2.625", "O -1.247 0.140 2.562", "O -1.825 2.988 0.094", "O -2.643 0.339 0.205", "O 0.776 2.242 -0.504", "H -0.750 -1.276 1.870", "H 1.651 0.108 1.344", "H 1.018 -3.801 -0.297", "H 3.506 -2.710 -2.159", "H 1.778 -4.238 -2.857", "H 1.938 -1.080 -3.777", "H -1.289 -1.864 -2.813", "H -0.417 0.319 -3.532", "H -1.133 -0.248 -0.646", "H 0.960 2.069 0.452", "H 0.526 2.009 4.716", "H -1.447 2.861 1.660", "H -2.259 2.113 -0.015", "H -0.929 2.859 -0.291", "H -3.495 -0.120 0.163", "H -2.309 0.233 1.128", "H 0.289 0.542 -0.902", "H 1.563 2.676 -0.865"], "saddle 1": ["O 1.230 -1.226 2.188", "Si 0.424 -1.487 0.808", "O -1.175 -1.844 0.849", "N 0.978 -3.255 0.514", "Si 1.750 -3.630 -1.117", "N 0.868 -2.772 -2.296", "Si 0.671 -1.049 -2.238", "N 1.023 -0.693 -0.582", "O -0.648 0.742 1.274", "P 0.107 1.786 2.075", "O -0.909 2.858 2.664", "O 0.926 1.233 3.206", "O 1.093 2.586 1.111", "O -1.993 1.629 -0.838", "O -2.676 3.677 0.865", "O 0.304 2.968 -1.381", "H 1.163 -0.346 2.656", "H -1.728 -1.062 1.014", "H 1.635 -3.510 1.266", "H 1.633 -5.085 -1.316", "H 3.141 -3.184 -0.929", "H 0.353 -3.311 -2.993", "H -0.704 -0.731 -2.693", "H 1.631 -0.282 -3.067", "H -2.472 0.953 -1.338", "H -0.544 2.461 -1.395", "H -1.596 3.188 2.004", "H 1.412 0.236 -0.409", "H 0.167 -3.873 0.660", "H -1.534 1.166 -0.083", "H -3.587 3.640 1.192", "H -2.615 2.971 0.178", "H 0.782 2.724 0.163", "H 0.887 2.519 -2.013"], "intermediate 1": ["O 1.245 -1.370 1.965", "Si 0.124 -1.185 0.753", "O -1.447 -1.695 1.004", "N 0.522 -3.091 0.295", "Si 1.950 -3.424 -0.754", "N 1.529 -2.766 -2.273", "Si 0.749 -1.228 -2.414", "N 0.623 -0.617 -0.808", "O -0.343 0.522 1.264", "P 0.396 1.661 2.021", "O -0.705 2.586 2.654", "O 1.322 1.164 3.076", "O 1.190 2.507 0.954", "O -2.166 1.611 -0.613", "O -2.351 3.770 1.030", "O 0.120 2.893 -1.386", "H 1.407 -0.575 2.518", "H -2.037 -1.007 1.343", "H 0.610 -3.559 1.205", "H 2.154 -4.883 -0.868", "H 3.090 -2.785 -0.069", "H 1.542 -3.390 -3.081", "H -0.552 -1.419 -3.111", "H 1.526 -0.234 -3.197", "H -2.790 1.019 -1.057", "H -0.743 2.420 -1.325", "H -1.347 3.061 2.023", "H 0.698 0.401 -0.815", "H -0.314 -3.507 -0.134", "H -1.671 1.067 0.034", "H -3.216 3.916 1.444", "H -2.491 3.053 0.367", "H 0.762 2.647 0.042", "H 0.617 2.439 -2.085"], "intermediate 2": ["O -1.535 0.325 0.041", "Si -0.016 0.549 -0.685", "O 0.245 1.920 -1.564", "N 1.106 -0.759 -0.552", "Si 1.826 -1.995 -1.515", "N 0.578 -2.616 -2.541", "Si -1.007 -1.985 -2.569", "N -0.780 -0.204 -2.415", "O -1.414 1.767 2.244", "P 0.158 1.984 2.125", "O 0.513 3.429 2.173", "O 0.819 1.249 3.345", "O 0.597 1.246 0.846", "O -1.459 -1.915 1.759", "O 0.761 -1.326 3.197", "O 1.274 4.153 -0.355", "H -2.331 0.211 -0.497", "H 0.627 2.703 -1.094", "H 1.563 -0.717 0.360", "H 2.376 -3.009 -0.580", "H 2.950 -1.527 -2.370", "H 0.845 -3.247 -3.297", "H -1.874 -2.351 -1.430", "H -1.667 -2.306 -3.851", "H -1.654 0.307 -2.597", "H -2.256 -1.905 2.310", "H -0.152 0.121 -3.161", "H -1.736 1.210 1.484", "H -0.066 -1.582 2.707", "H -1.558 -1.148 1.155", "H 0.780 0.227 3.314", "H 0.694 -1.755 4.064", "H 1.006 4.005 0.585", "H 0.786 4.942 -0.637"], "saddle 2": ["O -0.368 2.458 -0.408", "Si -0.133 1.062 0.433", "O 1.204 0.579 1.272", "N -1.588 0.060 0.804", "Si -1.491 -1.015 2.209", "N -1.192 -0.043 3.599", "Si -0.373 1.462 3.705", "N -0.515 2.218 2.083", "O 0.599 -2.196 -1.877", "P -0.338 -0.913 -1.954", "O -0.443 -0.411 -3.358", "O -1.677 -1.316 -1.287", "O 0.310 0.127 -0.999", "O -0.365 2.342 -3.153", "O 2.192 -2.609 -3.913", "O 2.446 -1.676 0.303", "H -0.313 2.393 -1.395", "H 1.702 -0.179 0.878", "H -2.435 0.640 0.858", "H -2.777 -1.724 2.376", "H -0.416 -1.979 1.888", "H -1.582 -0.392 4.477", "H 1.069 1.404 4.010", "H -1.053 2.316 4.705", "H 0.144 3.003 2.010", "H 1.192 -2.348 -2.681", "H 1.869 -1.929 -0.447", "H -1.757 -0.717 -0.286", "H 0.465 2.662 -3.539", "H -0.371 1.369 -3.329", "H 2.282 -3.554 -4.120", "H 1.834 -2.212 -4.724", "H -1.439 2.647 1.955", "H 3.316 -1.526 -0.095"], "intermediate 3": ["O -1.179 1.239 -1.021", "Si 0.134 0.263 -0.999", "O 1.237 0.058 -2.217", "N 0.724 -0.324 0.651", "Si 2.451 -0.852 0.751", "N 3.357 0.563 0.419", "Si 2.970 1.925 -0.560", "N 1.175 1.970 -0.621", "O -0.673 -1.235 -1.340", "P -1.514 -2.350 -0.606", "O -0.906 -3.731 -1.168", "O -1.247 -2.238 0.880", "O -2.942 -2.322 -1.060", "O -2.573 0.014 1.933", "O -0.423 1.704 2.223", "O -3.683 0.245 -0.718", "H -2.085 0.839 -1.016", "H 1.133 -0.764 -2.719", "H 0.093 -1.120 0.926", "H 2.560 -1.948 -0.231", "H 2.717 -1.332 2.119", "H 4.252 0.629 0.911", "H 3.472 3.151 0.095", "H 3.434 1.870 -1.958", "H 0.874 2.613 -1.364", "H -2.124 -0.819 1.659", "H 0.011 -3.895 -0.891", "H 0.782 2.373 0.241", "H 0.516 0.419 1.361", "H -3.086 0.259 1.138", "H -0.205 1.793 3.163", "H -1.257 1.167 2.195", "H -3.570 -0.721 -0.918", "H -4.424 0.559 -1.258"], "saddle 3": ["O -1.085 1.050 -1.227", "Si 0.045 -0.091 -1.093", "O 1.237 -0.164 -2.200", "N 0.668 -0.288 0.599", "Si 2.420 -0.722 0.858", "N 3.332 0.697 0.610", "Si 3.130 1.971 -0.549", "N 1.418 2.172 -0.756", "O -0.717 -1.561 -1.276", "P -1.630 -2.523 -0.375", "O -1.134 -3.987 -0.792", "O -1.292 -2.231 1.066", "O -3.053 -2.410 -0.814", "O -2.632 0.082 1.955", "O -0.433 1.684 2.238", "O -3.585 0.256 -0.748", "H -2.041 0.779 -1.115", "H 1.296 -0.991 -2.705", "H 0.072 -1.056 1.001", "H 2.645 -1.828 -0.094", "H 2.543 -1.183 2.253", "H 4.104 0.827 1.268", "H 3.848 3.143 0.008", "H 3.674 1.663 -1.891", "H 1.125 2.597 -1.636", "H -2.182 -0.766 1.740", "H -0.237 -4.205 -0.483", "H 0.918 2.638 0.003", "H 0.407 0.553 1.180", "H -3.095 0.304 1.122", "H -1.296 1.199 2.168", "H -0.590 2.546 1.823", "H -3.558 -0.730 -0.851", "H -4.324 0.575 -1.287"], "the products' complex": ["O -1.709 1.362 0.916", "Si -1.876 -0.208 0.434", "O -3.149 -0.971 1.087", "N -2.007 -0.247 -1.262", "Si -1.324 0.863 -2.399", "N 0.293 1.310 -1.966", "Si 0.852 2.722 -1.211", "N 0.958 2.427 0.603", "O 1.699 -1.814 1.732", "P 0.421 -2.163 1.022", "O -0.389 -3.308 1.553", "O 0.690 -2.461 -0.522", "O -0.469 -0.829 1.022", "O -2.571 -2.743 2.991", "O 2.864 0.380 0.814", "O 2.413 -0.752 -1.622", "H -2.420 1.991 0.722", "H -3.008 -1.606 1.846", "H -2.467 -1.068 -1.659", "H -1.358 0.194 -3.719", "H -2.073 2.141 -2.447", "H 0.996 0.560 -2.041", "H 2.235 3.076 -1.574", "H -0.107 3.831 -1.349", "H 0.039 2.101 0.962", "H 3.720 0.537 1.238", "H 2.780 -0.314 -0.815", "H 1.346 -1.842 -0.959", "H -1.750 -3.045 2.514", "H -3.168 -3.507 2.987", "H 2.474 -0.435 1.247", "H 1.226 3.263 1.139", "H 1.669 1.680 0.813", "H 3.169 -1.126 -2.098"]}, "run_times": ["search by a learned potential (OrbMol-v2) plus a model of solvation (34 atoms): 844 s on 32 vCPUs (Intel Xeon).", "convergence of saddles, with the descents to their ends, by B3LYP-D4 in C-PCM water, in PySCF, 8 runs (34 atoms): 540 to 1,600 s each on 16 vCPUs (AMD EPYC, Intel Xeon).", "relaxation of the lowest candidates by B3LYP-D4 in C-PCM water, in PySCF, 7 runs (25 to 34 atoms): 62 to 1,192 s each on 16 vCPUs (AMD EPYC, Intel Xeon).", "vibrations by B3LYP-D4 in C-PCM water, in PySCF, 9 runs (25 to 34 atoms): 438 to 1,681 s each on 32 vCPUs (AMD EPYC).", "def2-TZVPD single points in PySCF, in four functionals in SMD water, and in ωB97M-V also in C-PCM and a vacuum, 13 runs (25 to 34 atoms): 602 to 1,520 s each on 8 vCPUs (AMD EPYC, Intel Xeon).", "search by a learned potential (OrbMol-v2) plus a model of solvation, 3 runs (17 to 25 atoms): 175 to 428 s each on 16 vCPUs (AMD EPYC, Intel Xeon).", "relaxation of the lowest candidates by B3LYP-D4 in C-PCM water, in PySCF (17 atoms): 213 s on 8 vCPUs (AMD EPYC).", "vibrations by B3LYP-D4 in C-PCM water, in PySCF, 2 runs (17 atoms): 211 to 212 s each on 16 vCPUs (AMD EPYC).", "relaxation of the lowest candidates by B3LYP-D4 in C-PCM water, in PySCF, 2 runs (8 to 17 atoms): 66 to 276 s each on 4 vCPUs (AMD EPYC).", "search by a learned potential (OrbMol-v2) plus a model of solvation (8 atoms): 161 s on 4 vCPUs (AMD EPYC).", "vibrations by B3LYP-D4 in C-PCM water, in PySCF (8 atoms): 79 s on 4 vCPUs (AMD EPYC).", "def2-TZVPD single points in PySCF, in four functionals in SMD water, and in ωB97M-V also in C-PCM and a vacuum, 3 runs (8 to 17 atoms): 177 to 407 s each on 4 vCPUs (AMD EPYC)."]}